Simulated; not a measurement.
{"formula": "Sr2SbH", "space_group": "P4/nmm", "property": "lattice thermal conductivity", "of": {"temperature_K": 600}, "method": {"name": "the phonons' Boltzmann equation with three-phonon, four-phonon and isotope scattering, and wave-like tunnelling between branches, on forces from r²SCAN+rVV10", "program": "The DFT code, phono3py 4.13 and FourPhonon 1.3, with our own scripts for the force constants", "known_error": "In our test of r²SCAN near 300 K on 7 crystals with such strongly damped phonons, it was typically a factor of 1.4 from the measured value, and mostly too low. None of those was a metal or a magnet, or held hydrogen."}, "notes": ["The crystal is taken as perfectly ordered, and any mixing of its elements on one kind of site, as in a solid solution, would usually lower the conductivity, and greatly if their masses differ widely.", "The conductivity is a mean over directions, for the perfect lattice as it is at 0 K, whether or not that survives to this temperature.", "The force constants were fitted to the forces in 90 randomly displaced supercells, with Born charges found by perturbation theory with r²SCAN.", "The strongest bonds set the cubic forces' share, which says little of a loosely held atom.", "The carriers' medians are weighted by the heat that each mode carries, and that of the free path needn't be the product of the other two. These medians follow whichever modes still carry the heat, so more scattering can raise them.", "Branches are counted from the lowest at each wavevector.", "The phonons' mesh has 1,183 wavevectors, and a listed mode's share of the heat is that of all its equivalent wavevectors together. The modes nearest Γ also stand for the longer waves that the mesh misses, so their shares, and those of the lowest frequencies, depend on the mesh. The four-phonon rates are sampled at random, so the lifetime and share of a mode that is scattered mostly that way can be far off.", "Tunnelling between branches is in the conductivity, and is left out of the shares of the heat and of the medians.", "Hydrogen's zero-point motion is large, and its effect on the force constants is left out. In our test, r²SCAN gave LiH 1.5 times its measured conductivity, and NaH 3 times a pressed pellet's.", "An element's sites are numbered in the order in which the structure lists them.", "Wavevectors q are in the reciprocal axes of the conventional cell.", "The values leave out spin–orbit coupling.", "The remaining notes are on the crystal's structure and ground state.", "The gap in r²SCAN+rVV10 is typically 20 to 30% too narrow, by our tests.", "With spin–orbit coupling a gap in r²SCAN+rVV10 is usually too narrow, so it needn't be nearer the real one than the gap without."], "caution": "Some of these results are doubtful; see the notes after them.", "values": {"conductivity_W_per_m_K": 1.8, "conductivity_by_axis_W_per_m_K": {"a": 2.0, "b": 2.0, "c": 1.4}, "isotopically_pure_conductivity_W_per_m_K": 1.8, "conductivity_in_100_nm_grains_W_per_m_K": 1.6, "conductivity_by_axis_within_one_100_nm_grain_W_per_m_K": {"a": 1.8, "b": 1.8, "c": 1.2}, "frequency_below_which_heat_is_carried_in_100_nm_grains_cm-1": {"50%": 69, "90%": 128}, "percent_of_heat_by_the_lowest_three_branches_in_100_nm_grains": 50, "lattice_thermal_diffusivity_mm2_per_s": 1.3, "isochoric_heat_capacity_MJ_per_m3_K": 1.43, "heat_carriers": {"median_free_path_nm": 7.5, "median_speed_km_per_s": 1.9, "median_lifetime_ps": 4.3, "percent_of_heat_capacity_that_carries_half_the_heat": 4.5}, "frequency_below_which_heat_is_carried_cm-1": {"50%": 65, "90%": 127}, "percent_of_heat_by_frequency_cm-1": {"0 to 20": 6, "20 to 40": 18, "40 to 60": 20, "60 to 80": 21, "80 to 100": 14, "100 to 120": 9, "120 to 140": 7, "140 to 160": 4, "over 160": 2}, "percent_of_heat_by_branch": {"1": 17, "2": 17, "3": 20, "4": 7, "5": 6, "6": 4, "7 to 24": 28}, "modes_that_carry_the_most_heat": [{"branch": 3, "at": "q = (1/13, 0, 1/7)", "equivalent_wavevectors": 8, "frequency_cm-1": 30, "speed_km_per_s": 4.0, "lifetime_ps": 12, "percent_of_heat": 2.4}, {"branch": 3, "at": "q = (1/13, 0, 0)", "equivalent_wavevectors": 4, "frequency_cm-1": 21, "speed_km_per_s": 3.9, "lifetime_ps": 20, "percent_of_heat": 2.2}, {"branch": 1, "at": "q = (1/13, 0, 0)", "equivalent_wavevectors": 4, "frequency_cm-1": 12, "speed_km_per_s": 2.3, "lifetime_ps": 36, "percent_of_heat": 1.4}, {"branch": 3, "at": "q = (2/13, 1/13, 1/7)", "equivalent_wavevectors": 16, "frequency_cm-1": 50, "speed_km_per_s": 3.5, "lifetime_ps": 5.5, "percent_of_heat": 1.2}, {"branch": 2, "at": "q = (1/13, 0, 1/7)", "equivalent_wavevectors": 8, "frequency_cm-1": 21, "speed_km_per_s": 2.7, "lifetime_ps": 14, "percent_of_heat": 1.2}, {"branch": 3, "at": "q = (1/13, 1/13, 1/7)", "equivalent_wavevectors": 8, "frequency_cm-1": 37, "speed_km_per_s": 3.8, "lifetime_ps": 7.8, "percent_of_heat": 1.2}, {"branch": 1, "at": "q = (1/13, 0, 1/7)", "equivalent_wavevectors": 8, "frequency_cm-1": 19, "speed_km_per_s": 2.6, "lifetime_ps": 14, "percent_of_heat": 1.1}, {"branch": 3, "at": "q = (0, 0, 1/7)", "equivalent_wavevectors": 2, "frequency_cm-1": 25, "speed_km_per_s": 4.7, "lifetime_ps": 13, "percent_of_heat": 1.0}], "heat_capacity_weighted_anharmonic_linewidth_percent_of_frequency": 5.4, "that_linewidth_without_four_phonon_scattering_percent": 2.5, "cubic_forces_at_classical_thermal_displacements_percent_of_harmonic": 25, "four_phonon_percent_of_heat_carrying_phonons_scattering": 27, "tunnelling_percent_of_conductivity": 7}, "structure": {"origin_choice": 2, "cell": {"a": 4.845, "c": 9.138}, "sites": [["Sr", "2a", 0.75, 0.25, 0], ["Sr", "2c", 0.25, 0.25, 0.3547], ["Sb", "2c", 0.25, 0.25, 0.7248], ["H", "2c", 0.25, 0.25, 0.0858]], "relaxed_in": "r²SCAN+rVV10", "starting_structure": "a calculated one, made by putting other elements into a structure from the Materials Project or the Crystallography Open Database and relaxing it with the learned potential PET-OMat"}, "ground_state": {"method": "r²SCAN+rVV10", "program": "dft", "energy_above_hull_meV_per_atom": 0, "magnetic_order": "none"}, "notes_on_the_results": {"notes": ["The conductivity would be 57% higher without four-phonon scattering, and 1% lower in the relaxation-time approximation. The rise without four-phonon scattering is more than those collisions' share suggests, partly since it rests on modes with little other scattering, which are sampled coarsely.", "Our own correction for the longest sound waves, which phono3py's mesh samples poorly, gives 6% of the conductivity.", "The grains' walls are taken to scatter every phonon. The conductivity in grains includes 0.13 W/(m K) of tunnelling, which was calculated again with the walls' scattering added to the modes' widths. The values by axis within one grain include tunnelling.", "Tunnelling isn't calculated again for the mean values without four-phonon scattering and with one isotope of each element, but is held at 0.13 W/(m K).", "By the fitted force constants, the lowest optical mode at Γ is 63 cm⁻¹, moving the atoms mostly perpendicular to c, with 64% of its kinetic energy on Sb and 36% on Sr (36% on Sr2); and the lowest mode of the waves that double the cell, at Z, is 35 cm⁻¹, moving the atoms mostly perpendicular to c, with 56% of its kinetic energy on Sr (40% on Sr1 and 16% on Sr2) and 43% on Sb. Under 40 cm⁻¹ the fit can be off by tens of cm⁻¹, and can hide a weak instability. A mode can be low because its atoms are heavy, so these shares needn't show which atom is held most loosely.", "At 600 K its phonons are strongly damped. Heat then also shifts their frequencies, which is left out, and can change the value by a third or more.", "The widths and the four-phonon share may be too high, and the conductivity too low, since the crystal has stiff bonds, with phonons up to 994 cm⁻¹, and where such bonds swing, as in a molecular ion, this method can overstate four-phonon scattering.", "A separate calculation of its harmonic spectrum, by frozen waves, found no imaginary mode at its own wavevectors."]}, "run_times": {"this_property": ["Drawing of randomly displaced supercells: 1 s on 4 vCPUs (AMD EPYC).", "r²SCAN+rVV10 single point, 80 runs: from 5 s (32 atoms, 2×2×2 k-mesh) to 31 s (40 atoms, 8 k-points) on 16 vCPUs, summing to 17 min.", "r²SCAN+rVV10 single point, 14 runs (24 atoms, 12 k-points): 11 to 30 s each on 4 vCPUs, summing to 6.2 min.", "r²SCAN DFPT permittivity and Born charges with their ground state (8 atoms, 64 k-points, further k-points of its own for the field's response): 77 s on 4 vCPUs (Intel Xeon).", "phono3py and FourPhonon, phonon Boltzmann transport with three-phonon scattering and randomly sampled four-phonon processes, after a fit of force constants to given forces (8 atoms, 1,183 three-phonon q-points): 2.1 min on 16 vCPUs (AMD EPYC).", "Together these used 5.6 vCPU-hours."]}}